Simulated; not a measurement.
{"formula": "Sc2MgIn2", "space_group": "P4/mbm", "property": "electric field gradients and quadrupole couplings", "method": {"name": "r²SCAN", "program": "dft", "known_error": "In our tests on 74 crystals, 83 quadrupole couplings of various elements lay typically 10% from the measured ones, and within 25% four times in five, though small ones can be far off."}, "notes": ["The gradients are for atoms at rest. Vzz is the tensor's principal value of largest size. A coupling is the size of eQVzz/h, for the isotope's tabulated quadrupole moment Q (Stone, IAEA, INDC(NDS)-0833, 2021).", "Spin–orbit coupling is left out, which can move the gradients at and beside In. In our tests it moved some heavy elements' by next to nothing, and Bi's in Bi₂Se₃ by over half."], "caution": "Some of these results are doubtful; see the notes after them.", "structure": {"cell": {"a": 7.533, "c": 4.138}, "sites": [["Sc", "4g", 0.1686, 0.6686, 0], ["Mg", "2b", 0, 0, 0.5], ["In", "4h", 0.3663, 0.8663, 0.5]], "relaxed_in": "r²SCAN", "starting_structure": "a calculated one from the Alexandria database"}, "values": {"sites": {"Sc": {"Vzz_1e21_V_per_m2": 2.31, "asymmetry": 0.83, "isotope": "45Sc", "quadrupole_coupling_size_MHz": 12.3, "highest_NQR_line_MHz": 2.44}, "Mg": {"Vzz_1e21_V_per_m2": 0.8, "asymmetry": 0.0, "isotope": "25Mg", "quadrupole_coupling_size_MHz": 3.86, "highest_NQR_line_MHz": 1.16}, "In": {"Vzz_1e21_V_per_m2": -5.62, "asymmetry": 0.55, "Vzz_axis": "along c", "isotope": "115In", "quadrupole_coupling_size_MHz": 105, "highest_NQR_line_MHz": 17.0}}}, "ground_state": {"method": "r²SCAN", "program": "dft", "energy_above_hull_meV_per_atom": 67, "magnetic_order": "none"}, "notes_on_the_results": {"notes": ["By Löwdin's projections, In's p orbital along the axis of Vzz holds 1.03 electrons, and the two across it 0.96 each on average. These counts move charge from anions to cations, so they compare only between sites with like neighbours, and to about 0.03 electron. In our tests an imbalance of under 0.2 electron followed the gradient poorly.", "At Sc and Mg, a coarser mesh of k-points may change the gradient by up to a quarter, or by 0.04 × 10²¹ V/m² where it is small.", "Where the asymmetry is near 1, Vzz's sign and axis say little."]}, "run_times": {"this_property": ["r²SCAN single point with electric field gradients (10 atoms, 1,664 k-points): 11 s on 16 vCPUs (AMD EPYC).", "r²SCAN single point with electric field gradients (10 atoms, 784 k-points): 25 s on 4 vCPUs (AMD EPYC).", "r²SCAN single point (10 atoms, 384 k-points): 21 s on 4 vCPUs (AMD EPYC).", "Together these used 6.0 vCPU-minutes."]}}